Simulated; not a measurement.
{"material": "amorphous HfAl₂O₅", "defect": "Sn in place of Al", "method": "These results are calculated by density functional theory, in the hybrid HSE06 unless a key names another functional. The film is modelled by 6 periodic cells, with no surface, which were chosen from 8 for a low energy and a wide gap. First the learned potential PET-MAD-S 1.6 quenched them from the melt at about 70 K/ps, with springs to keep hot anions from pairing. r²SCAN then aged each by keeping whichever of over 100 local disturbances lowered it, and r²SCAN+rVV10 relaxed it to zero stress. Plain r²SCAN then relaxed its atoms once more. Each site is a random Al atom of a cell. The film only relaxes about the defect, and isn't melted or annealed with it, so an impurity that was there during growth may be bonded otherwise. Our plane-wave PAW DFT code relaxed each charge at fixed volume and spin, first in r²SCAN (500 eV) from distorted starts and from the neighbouring charges' structures, and then in HSE06 (450 eV) from the best of those, at the k-point (¼, ¼, ¼), with Γ too for the band edges. Spin–orbit coupling and zero-point motion are left out. Charged cells have Kumagai and Oba's correction, and vertical levels that of Gake et al., both in our own code, with the film's dielectric constants from perturbation theory in r²SCAN, at Γ in one to three of its cells.", "known_error": "In our tests, mostly on vacancies, H and main-group guests in oxides and nitrides, a site's thermodynamic level in HSE06 moved by 0.05 eV in VASP at the same structures (root mean square), by 0.2 in a cell four times as large, and by 0.2 with 60% more starts, which moved a mean of six sites by 0.1. Most hardly moved, and a few by 1 eV or more. Those starts moved HSE06's vertical levels by 0.4 eV, and formation energies in both HSE06 and r²SCAN by 0.2, apart from two sites in Si₃N₄. Where we compared them, HSE06's gaps of such cells lay from about 1.5 eV under measured ones (SiO₂ and AlN) to about 1 over (Nb₂O₅), so whether a level near an edge is in a real film's gap isn't settled.", "check_against_measurements": "In HSE06, eleven vertical levels in amorphous oxides were 0.9 eV from measured absorption, photoemission and detrapping energies (root mean square), which misses our bar of 0.6, though an absorption also has the attraction that these leave out. The error in a change was 1.2 eV, against 2.1 for predicting none. HSE06's thermodynamic levels in two silicate glasses failed against redox potentials in melts: under 80% of pairs were in order, and changes were worse than predicting none. A melt compensates each charge and these cells don't, and the errors follow the defect's charge, by about 1 eV for each unit.", "definitions": "A level is the Fermi level at which two relaxed charges are equal in energy, whatever barrier lies between them. A vertical level keeps the atoms of its first charge, and has no attraction between electron and hole. Each method's edges are its own highest filled and lowest empty levels of the same cell with nothing added. They can be tail states, and they and the film's own traps can lie on the miscoordinated atoms that a fast quench leaves. U is the level at which a charge gains an electron less that at which it loses one. It is given only at sites where every carrier is on or beside the defect, and the spin on the Sn changes in both steps with no bond between anions made or broken, so its mean needn't be the difference of the mean levels. A carrier counts as spread if under about half of it lies in a sphere of 15 atoms' volume. So small a cell can't hold a shallow, hydrogen-like state. A state with no unpaired electron is spin-restricted. Each method has its own state of each charge, which is the lowest that it found, except that one with a spread carrier has to be 0.7 eV lower to count, and one with a carrier trapped elsewhere 0.5 eV. Charges that weren't tried can be lower, as the film itself can trap further carriers. A bond is any contact within 0.45 Å of the covalent radii's sum that no third atom bridges at over 80°. Formation energies have the Fermi level at the method's own valence edge, and exchange atoms with grey Sn and fcc Al. They leave out what the glass itself gained, where undoing the defect shows a gain. If the Sn held all the change, its formal valence would be the charge plus 3. An atom's spin or share is that in its Voronoi cell.", "charges_tried": ["+1", "0", "−1"], "site": "1 of 6", "place_angstrom": [5.67, 1.06, 7.17], "bonds_of_the_Al_that_was_there_in_r2scan": "O at 1.74, O at 1.77, O at 1.79, O at 1.82, O at 2.09 Å", "the_host_cells_atoms_by_number_of_bonds_in_r2scan": {"Al": {"4": 7, "5": 19, "6": 2}, "Hf": {"5": 1, "6": 4, "7": 8, "8": 1}, "O": {"2": 2, "3": 48, "4": 20}}, "structure_before_relaxing_made_from_the_r2scan_host": {"lattice_angstrom": [[10.701, 0.429, -0.087], [0.432, 10.55, 0.058], [-0.091, 0.06, 11.03]], "positions_angstrom": {"Al1": [8.18, 1.33, 3.96], "Al2": [1.84, 8.14, 5.42], "Al3": [6.03, 7.65, 1.26], "Al4": [7.5, 6.1, 3.25], "Al5": [4.05, 1.26, 1.24], "Al6": [1.04, 1.0, 4.58], "Al7": [5.02, 3.07, 10.17], "Al8": [3.54, 5.79, 11.49], "Al9": [9.41, 4.62, 0.32], "Al10": [4.93, 4.91, 3.36], "Al11": [7.87, 7.43, 9.69], "Al12": [9.04, 1.75, 6.68], "Al13": [6.92, 3.25, 7.72], "Al14": [5.75, 8.58, 8.24], "Al15": [3.57, 0.97, 8.9], "Al16": [7.53, 7.32, 6.59], "Al17": [1.52, 2.68, 6.97], "Al18": [4.56, 9.72, 5.93], "Al19": [3.55, 9.8, 3.42], "Al20": [8.38, 9.15, 2.15], "Al21": [6.75, 5.09, 10.49], "Al22": [5.56, 7.41, 4.66], "Al23": [1.27, 4.99, 5.55], "Al24": [7.17, 3.0, 2.05], "Al25": [10.53, 2.21, 2.16], "Al26": [9.54, 9.46, 4.95], "Al27": [5.02, 1.67, 4.08], "Hf28": [1.59, 10.29, 7.63], "Hf29": [3.28, 8.94, -0.15], "Hf30": [6.68, 10.73, 10.71], "Hf31": [8.6, 4.65, 5.59], "Hf32": [10.26, 10.85, 10.45], "Hf33": [10.01, 4.77, 8.39], "Hf34": [0.98, 8.99, 2.26], "Hf35": [10.34, 6.63, 2.71], "Hf36": [1.98, 3.88, 2.41], "Hf37": [4.54, 4.37, 6.23], "Hf38": [2.85, 7.07, 8.22], "Hf39": [10.35, 7.93, 7.48], "Hf40": [1.39, 2.87, 10.62], "Hf41": [0.49, 6.99, 10.68], "O42": [7.77, 4.12, 0.75], "O43": [2.21, -0.12, 9.38], "O44": [5.91, 6.91, 2.87], "O45": [2.28, 8.47, 3.8], "O46": [3.92, 5.57, 7.66], "O47": [8.78, 2.19, 2.43], "O48": [4.36, 7.45, 0.81], "O49": [1.09, 3.23, 8.57], "O50": [11.25, 6.41, 8.71], "O51": [6.91, 9.18, 9.52], "O52": [6.84, 9.27, 1.28], "O53": [7.34, 1.5, 7.35], "O54": [7.25, 6.62, 4.98], "O55": [9.96, 6.26, 0.68], "O56": [0.4, 1.39, 6.24], "O57": [4.9, 4.82, 10.82], "O58": [1.22, 8.4, 8.51], "O59": [2.63, 2.28, 1.32], "O60": [0.47, 9.01, 6.15], "O61": [5.11, 2.75, 7.21], "O62": [5.61, 2.14, 0.77], "O63": [2.95, 10.68, 4.95], "O64": [8.56, 2.8, 5.08], "O65": [6.7, 4.52, 6.45], "O66": [4.15, 0.7, 2.89], "O67": [4.6, 5.9, 4.83], "O68": [1.1, 2.42, 3.57], "O69": [1.18, 7.02, 1.69], "O70": [2.02, 4.62, 0.33], "O71": [8.42, 10.05, 3.61], "O72": [3.07, 8.68, 6.64], "O73": [6.48, 3.74, 9.33], "O74": [4.26, 8.16, 9.1], "O75": [5.04, 10.22, 7.71], "O76": [9.79, 9.53, 1.17], "O77": [8.03, 0.95, 10.65], "O78": [5.19, 0.65, 5.5], "O79": [3.66, 5.06, 2.17], "O80": [6.91, 6.78, 0.01], "O81": [4.58, 10.53, 11.15], "O82": [8.78, 3.42, 7.53], "O83": [1.17, 5.21, 3.82], "O84": [10.11, 3.74, 10.13], "O85": [3.32, 2.5, 9.88], "O86": [9.06, 6.25, 7.04], "O87": [5.36, 1.34, 9.22], "O88": [10.69, 4.52, 6.23], "O89": [0.11, 0.19, 3.27], "O90": [10.96, 1.52, 0.46], "O91": [6.58, 1.87, 3.36], "O92": [1.4, 6.61, 6.29], "O93": [8.47, 5.59, 9.7], "O94": [8.94, 0.54, 5.42], "O95": [8.76, 8.59, 6.32], "O96": [2.52, 6.86, 10.29], "O97": [2.85, 9.69, 1.76], "O98": [2.57, 1.3, 7.43], "O99": [10.47, 8.35, 3.78], "O100": [6.9, 7.16, 8.23], "O101": [4.43, 3.36, 4.22], "O102": [6.62, 4.52, 2.99], "O103": [9.51, 8.24, 9.44], "O104": [2.5, 3.84, 6.05], "O105": [8.4, 7.4, 2.43], "O106": [5.84, 8.25, 6.37], "O107": [10.1, 0.73, 8.36], "O108": [1.08, 8.97, 11.05], "O109": [10.76, 3.94, 1.51], "O110": [9.09, 5.32, 3.73], "O111": [4.79, 8.92, 4.29], "Sn112": [5.67, 1.06, 7.17]}}, "gap_in_hse06_ev": 5.98, "gap_in_r2scan_ev": 4.72, "levels": [{"charges": "+1/0", "above_valence_edge_in_hse06_ev": 3.8, "below_conduction_edge_in_hse06_ev": 2.18, "above_valence_edge_in_r2scan_ev": 2.87}, {"charges": "0/−1", "above_valence_edge_in_hse06_ev": 3.41, "below_conduction_edge_in_hse06_ev": 2.57, "above_valence_edge_in_r2scan_ev": 2.66}, {"charges": "+1/−1", "above_valence_edge_in_hse06_ev": 3.61, "below_conduction_edge_in_hse06_ev": 2.37, "above_valence_edge_in_r2scan_ev": 2.77}], "vertical_levels": [{"from_charge": "+1", "to_charge": "0", "above_valence_edge_in_hse06_ev": 5.49, "below_conduction_edge_in_hse06_ev": 0.49}, {"from_charge": "0", "to_charge": "+1", "above_valence_edge_in_hse06_ev": 2.1, "below_conduction_edge_in_hse06_ev": 3.88}, {"from_charge": "0", "to_charge": "−1", "above_valence_edge_in_hse06_ev": 5.06, "below_conduction_edge_in_hse06_ev": 0.92}, {"from_charge": "−1", "to_charge": "0", "above_valence_edge_in_hse06_ev": 1.72, "below_conduction_edge_in_hse06_ev": 4.26}], "u_by_charge_in_hse06_ev": {"0": -0.39}, "states_in_hse06": [{"charge": "+1", "unpaired_electrons": 0, "lowest_of_the_charges_tried_at_fermi_levels": "below 3.61 eV", "formation_energy_in_r2scan_ev": 2.28, "correction_included_in_hse06_ev": 0.38, "bonds_of_the_added_Sn": "O at 1.97, O at 2.00, O at 2.04, O at 2.04, O at 2.09 Å", "unpaired_electrons_tried_in_either_method": [0], "starts": {"HSE06": 1, "r²SCAN": 10}, "largest_force_ev_per_angstrom": 0.021, "relaxed_positions_of_atoms_that_moved_over_0.15_angstrom": {"Al4": [7.4, 6.2, 3.34], "Al7": [5.11, 3.1, 10.31], "Al10": [4.8, 4.79, 3.24], "Al11": [7.75, 7.44, 9.8], "Al14": [5.52, 8.22, 8.27], "Al15": [4.16, 1.88, 8.2], "Al16": [7.15, 6.65, 6.82], "Al17": [1.66, 2.66, 6.81], "Al18": [4.17, 10.16, 6.02], "Al19": [3.69, 9.68, 3.47], "Al22": [5.38, 7.29, 4.77], "Al23": [1.46, 5.03, 5.46], "Al25": [10.34, 2.59, 2.08], "Al26": [9.84, 9.65, 4.55], "Al27": [4.91, 1.66, 3.94], "Hf28": [1.54, 10.44, 7.9], "Hf30": [6.66, 10.63, 10.58], "Hf31": [8.79, 4.56, 5.59], "Hf32": [10.36, 10.94, 10.51], "Hf35": [10.33, 6.41, 2.6], "Hf36": [2.19, 3.77, 2.32], "Hf37": [4.57, 4.88, 6.61], "Hf38": [2.5, 7.07, 8.27], "Hf39": [9.9, 8.09, 7.58], "Hf40": [1.59, 2.61, 10.4], "Hf41": [0.37, 7.18, 10.7], "O43": [1.52, 0.5, 9.66], "O44": [5.82, 7.08, 2.95], "O46": [3.63, 5.51, 8.17], "O48": [4.4, 7.47, 0.66], "O49": [1.11, 3.09, 8.38], "O50": [11.14, 6.58, 8.62], "O51": [6.68, 8.99, 9.52], "O54": [7.14, 6.76, 5.02], "O55": [9.89, 6.39, 0.58], "O58": [0.96, 8.55, 8.57], "O59": [2.68, 2.08, 1.17], "O60": [0.09, 8.69, 6.09], "O61": [5.07, 3.04, 7.21], "O63": [3.08, 10.91, 4.71], "O64": [8.78, 2.64, 5.13], "O65": [6.82, 4.73, 6.6], "O66": [4.42, 0.42, 2.8], "O67": [4.51, 5.67, 4.74], "O68": [0.96, 2.24, 3.36], "O70": [2.16, 4.37, 0.33], "O71": [8.47, 10.13, 3.46], "O72": [2.71, 9.13, 6.67], "O74": [3.9, 8.38, 9.01], "O75": [5.4, 9.74, 7.32], "O77": [8.05, 0.78, 10.55], "O79": [3.58, 5.27, 2.12], "O80": [6.97, 6.7, 0.15], "O83": [1.23, 5.08, 3.75], "O84": [10.38, 3.88, 10.16], "O85": [3.49, 2.77, 9.6], "O88": [10.8, 4.6, 6.15], "O89": [-0.11, -0.19, 3.78], "O90": [10.79, 1.68, 0.61], "O91": [6.54, 2.05, 3.48], "O92": [1.8, 6.59, 6.24], "O94": [8.49, 0.33, 5.56], "O95": [8.01, 8.66, 6.93], "O96": [2.38, 6.82, 10.33], "O98": [2.84, 1.2, 7.25], "O99": [10.49, 8.22, 3.64], "O100": [6.68, 6.81, 8.53], "O101": [4.02, 3.16, 3.48], "O102": [6.52, 4.6, 2.91], "O103": [9.32, 8.3, 9.53], "O104": [2.69, 3.89, 6.04], "O106": [5.29, 7.1, 6.65], "O107": [9.88, 0.77, 8.19], "O109": [10.56, 4.3, 1.68], "O111": [4.75, 8.93, 4.72], "Sn112": [6.67, -0.1, 6.5]}}, {"charge": "0", "unpaired_electrons": 1, "carriers": "on or beside the defect", "formation_energy_in_r2scan_ev": 5.15, "bonds_of_the_added_Sn": "O at 2.04, O at 2.07, O at 2.15, O at 2.24, O at 2.31 Å", "atoms_with_most_spin": [{"atom": "Sn112", "spin": 0.45}, {"atom": "O78", "spin": 0.12, "from_the_added_atom_angstrom": 2.1, "bonds": "Al at 1.73, Al at 1.85, Sn at 2.15 Å"}, {"atom": "O94", "spin": 0.11, "from_the_added_atom_angstrom": 2.3, "bonds": "Al at 1.80, Al at 1.84, Al at 1.95, Sn at 2.31 Å"}], "unpaired_electrons_tried_in_either_method": [1], "starts": {"HSE06": 1, "r²SCAN": 19}, "largest_force_ev_per_angstrom": 0.041, "relaxed_positions_of_atoms_that_moved_over_0.15_angstrom": {"Al4": [7.41, 6.2, 3.34], "Al10": [4.8, 4.85, 3.24], "Al11": [7.74, 7.45, 9.79], "Al14": [5.53, 8.28, 8.25], "Al15": [4.18, 1.84, 8.17], "Al16": [7.19, 6.72, 6.84], "Al17": [1.65, 2.68, 6.8], "Al18": [4.12, 10.23, 6.04], "Al19": [3.69, 9.69, 3.49], "Al22": [5.41, 7.33, 4.79], "Al23": [1.48, 5.03, 5.45], "Al25": [10.34, 2.6, 2.07], "Al26": [9.89, 9.68, 4.52], "Al27": [4.87, 1.72, 3.94], "Hf28": [1.51, 10.46, 7.89], "Hf30": [6.68, 10.64, 10.57], "Hf31": [8.76, 4.59, 5.59], "Hf32": [10.38, 10.94, 10.5], "Hf34": [1.07, 8.85, 2.31], "Hf35": [10.33, 6.42, 2.59], "Hf36": [2.2, 3.79, 2.3], "Hf37": [4.59, 4.91, 6.63], "Hf38": [2.5, 7.1, 8.26], "Hf39": [9.89, 8.08, 7.57], "Hf40": [1.6, 2.62, 10.38], "Hf41": [0.38, 7.19, 10.69], "O43": [1.47, 0.52, 9.66], "O44": [5.83, 7.1, 2.96], "O46": [3.64, 5.55, 8.17], "O48": [4.44, 7.46, 0.65], "O49": [1.12, 3.12, 8.38], "O50": [11.16, 6.58, 8.62], "O51": [6.69, 9.0, 9.53], "O54": [7.17, 6.75, 5.03], "O55": [9.89, 6.4, 0.57], "O58": [0.95, 8.57, 8.59], "O59": [2.68, 2.08, 1.16], "O60": [0.1, 8.63, 6.07], "O61": [5.05, 3.08, 7.26], "O63": [2.99, 10.85, 4.71], "O64": [8.73, 2.71, 5.1], "O65": [6.81, 4.74, 6.6], "O66": [4.38, 0.46, 2.81], "O67": [4.53, 5.71, 4.75], "O68": [0.95, 2.27, 3.36], "O70": [2.17, 4.38, 0.3], "O71": [8.51, 10.14, 3.44], "O72": [2.69, 9.11, 6.69], "O74": [3.91, 8.4, 9.01], "O75": [5.35, 9.83, 7.35], "O76": [9.91, 9.47, 1.1], "O77": [8.07, 0.78, 10.57], "O78": [4.91, 0.99, 5.51], "O79": [3.58, 5.31, 2.09], "O80": [7.0, 6.7, 0.16], "O83": [1.25, 5.09, 3.74], "O84": [10.38, 3.88, 10.16], "O85": [3.49, 2.73, 9.58], "O88": [10.81, 4.6, 6.14], "O89": [-0.05, -0.21, 3.7], "O90": [10.79, 1.69, 0.62], "O91": [6.53, 2.04, 3.49], "O92": [1.84, 6.58, 6.23], "O94": [8.72, 0.4, 5.51], "O95": [8.01, 8.54, 7.02], "O97": [2.95, 9.57, 1.86], "O98": [2.8, 1.2, 7.27], "O99": [10.5, 8.22, 3.6], "O100": [6.64, 6.79, 8.56], "O101": [4.0, 3.22, 3.45], "O102": [6.52, 4.62, 2.91], "O103": [9.32, 8.29, 9.55], "O104": [2.7, 3.89, 6.04], "O106": [5.32, 7.17, 6.65], "O107": [9.86, 0.78, 8.19], "O108": [1.19, 9.06, 11.12], "O109": [10.57, 4.31, 1.67], "O111": [4.77, 8.98, 4.74], "Sn112": [6.59, -0.12, 6.24]}}, {"charge": "−1", "unpaired_electrons": 0, "carriers": "on or beside the defect", "lowest_of_the_charges_tried_at_fermi_levels": "above 3.61 eV", "formation_energy_in_r2scan_ev": 7.81, "correction_included_in_hse06_ev": -0.08, "bonds_of_the_added_Sn": "O at 1.95, O at 2.12, O at 2.25, Al at 2.81 Å", "other_minima": [{"uncorrected_energy_over_this_in_hse06_ev": 0.15, "unpaired_electrons": 0}], "unpaired_electrons_tried_in_either_method": [0, 2], "starts": {"HSE06": 2, "r²SCAN": 32}, "largest_force_ev_per_angstrom": 0.038, "relaxed_positions_of_atoms_that_moved_over_0.15_angstrom": {"Al13": [6.72, 3.17, 7.73], "Al15": [4.12, 1.45, 8.24], "Hf28": [1.56, 10.42, 7.71], "Hf32": [10.45, 10.88, 10.38], "Hf36": [1.95, 3.84, 2.25], "Hf40": [1.52, 2.52, 10.37], "O43": [1.43, 0.46, 9.61], "O51": [6.82, 9.11, 9.64], "O53": [7.45, 1.67, 7.34], "O59": [2.68, 2.22, 1.17], "O61": [4.94, 2.75, 7.31], "O64": [8.76, 2.75, 5.04], "O65": [6.64, 4.38, 6.4], "O68": [1.15, 2.32, 3.45], "O74": [4.15, 8.27, 9.11], "O77": [8.15, 0.82, 10.57], "O78": [5.28, 0.53, 5.44], "O85": [3.45, 2.55, 9.66], "O87": [5.56, 1.43, 9.35], "O89": [-0.03, 0.13, 3.41], "O90": [10.89, 1.52, 0.61], "O94": [8.64, 0.46, 5.55], "O95": [8.85, 8.41, 6.09], "O106": [5.69, 8.15, 6.39], "O107": [9.93, 0.76, 8.16], "O109": [10.61, 4.06, 1.68], "Sn112": [6.82, -0.08, 6.75]}}]}